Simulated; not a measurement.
{"formula": "SrAu2Bi2", "space_group": "I4/mmm", "property": "Bader charges", "method": {"name": "r²SCAN+rVV10, with Bader's analysis of the density", "program": "our DFT code", "known_error": "In our tests on over 100 crystals, our DFT code's and VASP's mean charges of an element differed by 0.01 e in the median, and by about 0.3 e at most, in perchlorates, where our DFT code's match a calculation with all the electrons."}, "notes": ["A Bader charge is not an oxidation state: in a salt it's usually smaller, and in an alloy it also counts how the atoms share the space.", "Our own script averages the atoms' charges, and gives any maximum of the density on a bond between two like atoms of a non-metal or metalloid to those atoms.", "Electrons between the atoms, as in an electride, count as an atom's unless the density has a maximum there.", "The values leave out spin–orbit coupling."], "values": {"mean_charges_e": {"Sr": 1.5, "Au": -0.81, "Bi": 0.06}, "mean_basin_volumes_Å3": {"Sr": 21.3, "Au": 29.1, "Bi": 29.2}}, "structure": {"cell": {"a": 4.619, "c": 12.942}, "sites": [["Sr", "2a", 0, 0, 0], ["Au", "4e", 0, 0, 0.3986], ["Bi", "4d", 0, 0.5, 0.25]], "relaxed_in": "r²SCAN+rVV10", "starting_structure": "a calculated one from the Alexandria database"}, "ground_state": {"method": "r²SCAN+rVV10", "program": "our DFT code", "energy_above_hull_meV_per_atom": 63, "magnetic_order": "none"}, "run_times": {"this_property": ["Our DFT code, r²SCAN+rVV10 single point with Bader charges (5 atoms, 800 k-points): 19 s on 4 vCPUs (AMD EPYC)."]}}